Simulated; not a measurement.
{"formula": "SrYRu2Si2", "space_group": "P4mm", "property": "relaxed structure and formation energy", "method": {"name": "r²SCAN", "program": "dft", "known_error": "On alloys and other crystals with few anions or none in our tests, it missed measured formation enthalpies by 0.05 eV per atom and volumes by 1.5% on average. Its competing phases and elements may have used any of our builds. Put on one zero, their energies agreed within 0.13 meV per atom in nine of ten, but about one magnetic run in fifty ended in another state."}, "notes": ["A learned potential took the relaxation's first steps, and DFT finished it. No distortion of lower symmetry was looked for, except any that an order of spins or orbitals brings, so the crystal may be unstable against one.", "The hull is built from a list of measured and predicted phases of these elements, in the same method. Most of those were relaxed by a learned potential and then loosely by DFT, which in a few left the potential's cell as it was.", "In our tests the cohesive energies of 22 transition metals missed by 0.4 eV per atom on average, and a compound carries its elements' errors in proportion.", "The states at the Fermi level are averaged over about 0.1 eV.", "A label such as Si1 counts that element's sites, in the structure's order.", "Our list of phases has no other structure of this formula, so none was compared."], "structure": {"cell": {"a": 4.228, "c": 7.215}, "sites": [["Sr", "1a", 0, 0, 0], ["Y", "1b", 0.5, 0.5, 0.3808], ["Ru", "2c", 0.5, 0, 0.6563], ["Si", "1a", 0, 0, 0.4972], ["Si", "1b", 0.5, 0.5, 0.8171]], "relaxed_in": "r²SCAN", "before_relaxation": {"source": "a calculated one from the Open Quantum Materials Database", "space_group": "P4mm", "cell": {"a": 4.25, "c": 7.118}, "sites": [["Sr", "1a", 0, 0, 0], ["Y", "1b", 0.5, 0.5, 0.3699], ["Ru", "2c", 0.5, 0, 0.6531], ["Si", "1a", 0, 0, 0.4893], ["Si", "1b", 0.5, 0.5, 0.8203]]}}, "values": {"formation_energy_eV_per_atom": -0.721, "energy_above_hull_meV_per_atom": 87, "cohesive_energy_eV_per_atom": 5.36, "band_gap_eV": 0.0, "states_at_fermi_level_per_eV_per_atom": 0.64, "unenhanced_sommerfeld_coefficient_mJ_per_K2_per_mol_of_atoms": 1.5, "density_g_per_cm3": 5.6, "volume_Å3_per_atom": 21.49, "magnetic_order": "none", "dimensions_of_bonding": 3, "is_polar": true, "nearest_neighbours_Å": {"Ru–Si": 2.41, "Y–Ru": 2.9, "Sr–Ru": 3.26}, "neighbours": {"Sr": "4 Ru at 3.26 Å, 6 Si (4 at 3.27, 1 at 3.59 and 1 at 3.63 Å) and 4 Y at 4.06 Å", "Y": "4 Ru at 2.90 Å, 5 Si (4 at 3.11 and 1 at 3.15 Å) and 4 Sr at 4.06 Å", "Ru": "4 Si at 2.41 Å, 2 Y at 2.90 Å, 4 Ru at 2.99 Å and 2 Sr at 3.26 Å", "Si1": "4 Ru at 2.41 Å, 4 Y at 3.11 Å and 2 Sr at 3.59 and 3.63 Å", "Si2": "4 Ru at 2.41 Å, 1 Y at 3.15 Å and 4 Sr at 3.27 Å"}, "shortest_distances_of_other_pairs_Å": {"Si–Si": 3.78}, "lowest_mixture_of_other_formulas": [{"formula": "YRu2Si2", "space_group": "I4/mmm", "share_of_atoms": 0.833, "formation_energy_eV_per_atom": -0.97, "structure_is_from": "the Materials Project"}, {"formula": "Sr", "share_of_atoms": 0.167}], "energy_above_that_mixture_meV_per_atom": 87}, "notes_on_the_results": {"notes": ["The formation energy is relative to fcc Sr (ferromagnetic in r²SCAN, unlike the real metal; the moments lower that metal by about 8 meV per Sr atom), hcp Y (ferromagnetic in r²SCAN, unlike the real metal; the moments lower that metal by about 40 meV per Y atom), hcp Ru and diamond Si.", "No lower state came from starting with parallel spins. The first, coarse run had moments, which died in the relaxation."]}, "run_times": {"relaxation_and_ground_state": ["The learned potential PET-MAD, first guess at the structure, which DFT may not use (6 atoms): 15 s on 4 vCPUs (AMD EPYC).", "r²SCAN single point, 5 runs (6 atoms): from 11 s to 36 s (both of those: 294 k-points, spin-polarised, light settings) on 4 vCPUs, summing to 91 s.", "r²SCAN relaxation, 2 runs (6 atoms, 294 k-points, spin-polarised, 6 steps): 22 to 25 s each on 16 vCPUs (Intel Xeon).", "r²SCAN single point with band energies (6 atoms, 384 k-points, bands at 160 k-points): 22 s on 4 vCPUs (Intel Xeon).", "Together these used 21 vCPU-minutes."]}}